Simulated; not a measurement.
{"formula": "LaCeO2I2", "space_group": "P4mm", "property": "orbital make-up of the electronic states", "method": {"name": "r²SCAN+rVV10, with Löwdin's projections of the states", "program": "our DFT code", "known_error": "In our tests on 61 crystals, our DFT code and VASP agreed within 0.05 eV on a centre and 1 point on a share nine times in ten, but another choice of orbitals often changes a share by 10 to 60% of itself, and typically moves a centre by 0.1 eV, or by 0.3 for an early metal's d and 0.7 for a metal's p."}, "notes": ["Our DFT code projects the states on free atoms' orbitals, made orthogonal by Löwdin's method, and our own script averages over energy, so counts and shares are approximate.", "A shell's centre is the mean energy of the middle 80% of its filled states, over all its element's atoms, and its marks are the means around their 10% and 90% points. Its count includes its share of the bonds, so a formally empty shell has one too.", "What a shell has below the lowest energy that is counted, as in the 2s bands of N, O and F, is left out, so its count can be short.", "Energies are from the valence-band top, and states are counted down to −12 eV. A shell may have gaps between its marks, so its centre is a mean and needn't be a level. Weight in a distant band can pull a mark far out, and the centre too.", "The shares of the highest filled and the lowest empty state are means over any states that are degenerate with them. Those within 0.3 eV can differ, since a flatter band nearby can outweigh that state.", "The rest of the states lies in shells that aren't named, such as most elements' outer s, or in no orbital, as between the atoms. Most metals' empty p shells aren't projected on, so their neighbours' counts and shares take in part of that weight.", "The d shells of La and Ce are wide enough to take in part of the neighbours' states, so their weight in the filled states can be too high.", "The f shell of La is empty in the free atom, so its count is mixed in from other states, and its weight in the filled states depends much on the projection.", "These states are calculated without spin–orbit coupling, which would split Ce 4f and I 5p.", "The remaining notes are on the crystal's structure and ground state.", "r²SCAN leaves the 4f electron of trivalent Ce at the Fermi level, which can make an insulator a metal. A partly filled 4f shell has several states in r²SCAN, and a calculation can end in one that is up to 0.1 eV per atom above the lowest.", "Beside the open 4f shell of trivalent Ce, Eu or Yb, the gap in r²SCAN+rVV10 usually opens at the 4f levels, and was 4 to 8 times too narrow in our tests on five oxides.", "r²SCAN+rVV10 can choose the wrong magnetic order, or give one to a crystal that really has none."], "caution": "The crystal's structure or ground state is in some doubt; see the notes after the results.", "values": {"filled_shells": {"La 5d": {"electrons_per_atom": 1.3, "centre_eV": -4.87, "lower_mark_eV": -5.5, "upper_mark_eV": -3.5}, "La 4f": {"electrons_per_atom": 0.2, "centre_eV": -4.04, "lower_mark_eV": -5.2, "upper_mark_eV": -2.9}, "Ce 5d": {"electrons_per_atom": 1.2, "centre_eV": -4.85, "lower_mark_eV": -5.5, "upper_mark_eV": -3.4}, "Ce 4f": {"electrons_per_atom": 1.2, "centre_eV": -0.48, "lower_mark_eV": -4.0, "upper_mark_eV": 0.0}, "O 2p": {"electrons_per_atom": 4.7, "centre_eV": -4.68, "lower_mark_eV": -5.5, "upper_mark_eV": -3.5}, "I 5p": {"electrons_per_atom": 5.3, "centre_eV": -3.55, "lower_mark_eV": -4.9, "upper_mark_eV": -2.7}}, "shares_within_0.3_eV_of_the_valence_band_top_percent": {"Ce 4f": 97, "Ce 5d": 1, "O 2p": 1}, "shares_within_0.3_eV_of_the_conduction_band_bottom_percent": {"Ce 4f": 94, "Ce 5d": 4, "La 5d": 1, "the rest": 1}, "shares_of_the_highest_filled_state_percent": {"Ce 4f": 96, "O 2p": 2, "Ce 5d": 1}, "shares_of_the_lowest_empty_state_percent": {"Ce 4f": 82, "Ce 5d": 12, "La 5d": 2, "the rest": 3}, "other_spins_edge_below_the_valence_band_top_eV": 2.33, "other_spins_edge_above_the_conduction_band_bottom_eV": 0.57, "top_and_bottom_have_opposite_spins": false}, "structure": {"cell": {"a": 4.131, "c": 9.124}, "sites": [["La", "1a", 0, 0, 0], ["Ce", "1b", 0.5, 0.5, 0.2581], ["O", "2c", 0.5, 0, 0.131], ["I", "1a", 0, 0, 0.461], ["I", "1b", 0.5, 0.5, 0.7951]], "relaxed_in": "r²SCAN+rVV10", "starting_structure": "a calculated one from the Open Quantum Materials Database"}, "ground_state": {"method": "r²SCAN+rVV10", "program": "our DFT code", "energy_above_hull_meV_per_atom": 1, "magnetic_order": "ferromagnetic", "kind_of_order_is_decided_in_this_method": false}, "notes_on_the_results": {"notes": ["The remaining notes are on the crystal's structure and ground state.", "The magnetic order is undecided, since the lowest states are too close to rank with confidence."]}, "run_times": {"this_property": ["Our DFT code, r²SCAN+rVV10 single point with density of states (6 atoms, 196 k-points, 1,176-point k-mesh for the density of states, spin-polarised): 51 s on 16 vCPUs (Intel Xeon)."]}}